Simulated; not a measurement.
{"series": "Core levels after adsorption of Ru(EtCp)2 on monoclinic HfO₂(001)", "what_changes": "how the surface is ended", "about": "These values are gathered from the members' own records, and the series may have further members that aren't given here. A pair of members is compared in the methods that have both. The methods disagree on it if two put it in opposite orders, each by more than any stated margin, and it's otherwise too close to tell if one is within that margin. Signs are counted likewise. A percentage is null where the mean size is within the margin. Agreement between methods doesn't show that they're right.", "quantities": [{"quantity": "Ru 3d5/2 binding energy from the clean face's vacuum level, in eV", "methods_and_checks": ["Plane-wave PAW DFT in VASP 6.6.1, as the difference of total energies with and without a core hole, corrected on a surface for the hole's periodic images. Each functional takes the same structure, which r²SCAN+rVV10 in our DFT code relaxed, mostly from a learned potential's proposal. Each element's binding energies are tied to one measured line, so the functionals' agreement on their size shows little, and it's their changes between members that test them. The runs have a frozen core, and on our test molecules r²SCAN's 2p shifts of Al, Si, P and S were on average 6 to 7% larger than all-electron PySCF's, by up to 0.6 eV, and some metals' were off by as large a share or more. A small shift whose initial- and final-state parts nearly cancel can be off by a larger one. A member with unlike atoms of an element gives the sort that its note names. Unless the quantity names an element, that atom can be of another element from one member to the next, as the one that binds comes first. Outside metals each face has its own zero, its vacuum level, so a change of binding energy between faces includes that of their potentials, and spectra wouldn't show it as it stands. Members can differ in their site and coverage, and their own records have the known errors."], "members": [{"member": "bare monoclinic HfO₂(001)", "note": "3d5/2 of Ru in Ru(EtCp)2, bonded to 7 C, and to O of the surface; its own record has a doubt; its sort is unchecked against measurements", "r²SCAN": 286.01, "HSE06": 286.05, "PBEsol": 285.88}, {"member": "fluorinated monoclinic HfO₂(001), with 7.6 bridging F per nm²", "note": "3d5/2 of Ru in Ru(EtCp)2, bonded to 10 C; its sort is unchecked against measurements", "r²SCAN": 285.54, "HSE06": 285.55, "PBEsol": 285.41}], "agreement": {"margin": 0.1, "all methods": {"on_each_member's_sign": {"agree": 2, "disagree": 0}, "on_each_pair's_order": {"agree": 1, "disagree": 0}}, "HSE06 against r²SCAN": {"on_each_member's_sign": {"agree": 2, "disagree": 0}, "on_each_pair's_order": {"agree": 1, "disagree": 0}, "mean_difference": 0.025, "mean_absolute_difference_as_percent_of_the_mean_size": 0.0, "mean_absolute_difference_in_changes_between_members_as_percent_of_their_mean_size": 6.4}, "PBEsol against r²SCAN": {"on_each_member's_sign": {"agree": 2, "disagree": 0}, "on_each_pair's_order": {"agree": 1, "disagree": 0}, "mean_difference": -0.13, "mean_absolute_difference_as_percent_of_the_mean_size": 0.0, "mean_absolute_difference_in_changes_between_members_as_percent_of_their_mean_size": 0.0}}}, {"quantity": "shift from free Ru(EtCp)2's Ru bonded to 10 C, in eV", "methods_and_checks": ["Plane-wave PAW DFT in VASP 6.6.1, as the difference of total energies with and without a core hole, corrected on a surface for the hole's periodic images. Each functional takes the same structure, which r²SCAN+rVV10 in our DFT code relaxed, mostly from a learned potential's proposal. Each element's binding energies are tied to one measured line, so the functionals' agreement on their size shows little, and it's their changes between members that test them. The runs have a frozen core, and on our test molecules r²SCAN's 2p shifts of Al, Si, P and S were on average 6 to 7% larger than all-electron PySCF's, by up to 0.6 eV, and some metals' were off by as large a share or more. A small shift whose initial- and final-state parts nearly cancel can be off by a larger one. A member with unlike atoms of an element gives the sort that its note names. Unless the quantity names an element, that atom can be of another element from one member to the next, as the one that binds comes first. Outside metals each face has its own zero, its vacuum level, so a change of binding energy between faces includes that of their potentials, and spectra wouldn't show it as it stands. Members can differ in their site and coverage, and their own records have the known errors."], "members": [{"member": "bare monoclinic HfO₂(001)", "note": "3d5/2 of Ru in Ru(EtCp)2, bonded to 7 C, and to O of the surface; counted from free Ru(EtCp)2's Ru bonded to 10 C; its own record has a doubt; its sort is unchecked against measurements", "r²SCAN": 0.52, "HSE06": 0.57, "PBEsol": 0.45}, {"member": "fluorinated monoclinic HfO₂(001), with 7.6 bridging F per nm²", "note": "3d5/2 of Ru in Ru(EtCp)2, bonded to 10 C; counted from free Ru(EtCp)2's Ru bonded to 10 C; its sort is unchecked against measurements", "r²SCAN": 0.05, "HSE06": 0.07}]}, {"quantity": "C 1s binding energy from the clean face's vacuum level, in eV", "methods_and_checks": ["Plane-wave PAW DFT in VASP 6.6.1, as the difference of total energies with and without a core hole, corrected on a surface for the hole's periodic images. Each functional takes the same structure, which r²SCAN+rVV10 in our DFT code relaxed, mostly from a learned potential's proposal. Each element's binding energies are tied to one measured line, so the functionals' agreement on their size shows little, and it's their changes between members that test them. The runs have a frozen core, and on our test molecules r²SCAN's 2p shifts of Al, Si, P and S were on average 6 to 7% larger than all-electron PySCF's, by up to 0.6 eV, and some metals' were off by as large a share or more. A small shift whose initial- and final-state parts nearly cancel can be off by a larger one. A member with unlike atoms of an element gives the sort that its note names. Unless the quantity names an element, that atom can be of another element from one member to the next, as the one that binds comes first. Outside metals each face has its own zero, its vacuum level, so a change of binding energy between faces includes that of their potentials, and spectra wouldn't show it as it stands. Members can differ in their site and coverage, and their own records have the known errors."], "members": [{"member": "bare monoclinic HfO₂(001)", "note": "1s of C in Ru(EtCp)2, bonded to H, 2 C and Ru, and to Hf of the surface; its own record has a doubt; its sort is unchecked against measurements", "r²SCAN": 289.97, "HSE06": 290.1, "PBEsol": 290.06}, {"member": "fluorinated monoclinic HfO₂(001), with 7.6 bridging F per nm²", "note": "1s of C in Ru(EtCp)2, bonded to H, 2 C and Ru, and to Hf of the surface; its sort is unchecked against measurements", "r²SCAN": 289.76, "HSE06": 289.86, "PBEsol": 289.84}], "agreement": {"margin": 0.1, "all methods": {"on_each_member's_sign": {"agree": 2, "disagree": 0}, "on_each_pair's_order": {"agree": 1, "disagree": 0}}, "HSE06 against r²SCAN": {"on_each_member's_sign": {"agree": 2, "disagree": 0}, "on_each_pair's_order": {"agree": 1, "disagree": 0}, "mean_difference": 0.115, "mean_absolute_difference_as_percent_of_the_mean_size": 0.0, "mean_absolute_difference_in_changes_between_members_as_percent_of_their_mean_size": 14.3}, "PBEsol against r²SCAN": {"on_each_member's_sign": {"agree": 2, "disagree": 0}, "on_each_pair's_order": {"agree": 1, "disagree": 0}, "mean_difference": 0.085, "mean_absolute_difference_as_percent_of_the_mean_size": 0.0, "mean_absolute_difference_in_changes_between_members_as_percent_of_their_mean_size": 4.8}}}, {"quantity": "shift from free Ru(EtCp)2's C bonded to H, 2 C and Ru, in eV", "methods_and_checks": ["Plane-wave PAW DFT in VASP 6.6.1, as the difference of total energies with and without a core hole, corrected on a surface for the hole's periodic images. Each functional takes the same structure, which r²SCAN+rVV10 in our DFT code relaxed, mostly from a learned potential's proposal. Each element's binding energies are tied to one measured line, so the functionals' agreement on their size shows little, and it's their changes between members that test them. The runs have a frozen core, and on our test molecules r²SCAN's 2p shifts of Al, Si, P and S were on average 6 to 7% larger than all-electron PySCF's, by up to 0.6 eV, and some metals' were off by as large a share or more. A small shift whose initial- and final-state parts nearly cancel can be off by a larger one. A member with unlike atoms of an element gives the sort that its note names. Unless the quantity names an element, that atom can be of another element from one member to the next, as the one that binds comes first. Outside metals each face has its own zero, its vacuum level, so a change of binding energy between faces includes that of their potentials, and spectra wouldn't show it as it stands. Members can differ in their site and coverage, and their own records have the known errors."], "members": [{"member": "bare monoclinic HfO₂(001)", "note": "1s of C in Ru(EtCp)2, bonded to H, 2 C and Ru, and to Hf of the surface; counted from free Ru(EtCp)2's C bonded to H, 2 C and Ru (the one at 289.77 eV in r²SCAN, 1.43, 1.43 and 2.18 Å from its heavy neighbours); its own record has a doubt; its sort is unchecked against measurements. Of its like atoms that share a line, only the one with the hole gives the shift. They differ in the gas, so a step to another member can include a change of atom.", "r²SCAN": 0.19, "HSE06": 0.24, "PBEsol": 0.15}, {"member": "fluorinated monoclinic HfO₂(001), with 7.6 bridging F per nm²", "note": "1s of C in Ru(EtCp)2, bonded to H, 2 C and Ru, and to Hf of the surface; counted from free Ru(EtCp)2's C bonded to H, 2 C and Ru (the one at 289.87 eV in r²SCAN, 1.43, 1.43 and 2.18 Å from its heavy neighbours); its sort is unchecked against measurements", "r²SCAN": -0.12, "HSE06": -0.09, "PBEsol": -0.16}], "agreement": {"margin": 0.1, "all methods": {"on_each_member's_sign": {"agree": 1, "disagree": 0, "too_close_to_tell": 1}, "on_each_pair's_order": {"agree": 1, "disagree": 0}}, "HSE06 against r²SCAN": {"on_each_member's_sign": {"agree": 1, "disagree": 0, "too_close_to_tell": 1}, "on_each_pair's_order": {"agree": 1, "disagree": 0}, "mean_difference": 0.04, "mean_absolute_difference_as_percent_of_the_mean_size": 25.8, "mean_absolute_difference_in_changes_between_members_as_percent_of_their_mean_size": 6.5}, "PBEsol against r²SCAN": {"on_each_member's_sign": {"agree": 2, "disagree": 0}, "on_each_pair's_order": {"agree": 1, "disagree": 0}, "mean_difference": -0.04, "mean_absolute_difference_as_percent_of_the_mean_size": 25.8, "mean_absolute_difference_in_changes_between_members_as_percent_of_their_mean_size": 0.0}}}, {"quantity": "shift from free Ru(EtCp)2's C bonded to 3 C and Ru, in eV", "methods_and_checks": ["Plane-wave PAW DFT in VASP 6.6.1, as the difference of total energies with and without a core hole, corrected on a surface for the hole's periodic images. Each functional takes the same structure, which r²SCAN+rVV10 in our DFT code relaxed, mostly from a learned potential's proposal. Each element's binding energies are tied to one measured line, so the functionals' agreement on their size shows little, and it's their changes between members that test them. The runs have a frozen core, and on our test molecules r²SCAN's 2p shifts of Al, Si, P and S were on average 6 to 7% larger than all-electron PySCF's, by up to 0.6 eV, and some metals' were off by as large a share or more. A small shift whose initial- and final-state parts nearly cancel can be off by a larger one. A member with unlike atoms of an element gives the sort that its note names. Unless the quantity names an element, that atom can be of another element from one member to the next, as the one that binds comes first. Outside metals each face has its own zero, its vacuum level, so a change of binding energy between faces includes that of their potentials, and spectra wouldn't show it as it stands. Members can differ in their site and coverage, and their own records have the known errors."], "members": [{"member": "bare monoclinic HfO₂(001)", "note": "1s of C in Ru(EtCp)2, bonded to 3 C, and to Hf of the surface; counted from free Ru(EtCp)2's C bonded to 3 C and Ru; its own record has a doubt; its sort is unchecked against measurements", "r²SCAN": -0.11, "HSE06": -0.1, "PBEsol": -0.18}, {"member": "fluorinated monoclinic HfO₂(001), with 7.6 bridging F per nm²", "note": "1s of C in Ru(EtCp)2, bonded to 3 C and Ru; counted from free Ru(EtCp)2's C bonded to 3 C and Ru; its sort is unchecked against measurements", "r²SCAN": 0.05, "HSE06": 0.06}]}, {"quantity": "shift from free Ru(EtCp)2's C bonded to 2 H and 2 C, in eV", "methods_and_checks": ["Plane-wave PAW DFT in VASP 6.6.1, as the difference of total energies with and without a core hole, corrected on a surface for the hole's periodic images. Each functional takes the same structure, which r²SCAN+rVV10 in our DFT code relaxed, mostly from a learned potential's proposal. Each element's binding energies are tied to one measured line, so the functionals' agreement on their size shows little, and it's their changes between members that test them. The runs have a frozen core, and on our test molecules r²SCAN's 2p shifts of Al, Si, P and S were on average 6 to 7% larger than all-electron PySCF's, by up to 0.6 eV, and some metals' were off by as large a share or more. A small shift whose initial- and final-state parts nearly cancel can be off by a larger one. A member with unlike atoms of an element gives the sort that its note names. Unless the quantity names an element, that atom can be of another element from one member to the next, as the one that binds comes first. Outside metals each face has its own zero, its vacuum level, so a change of binding energy between faces includes that of their potentials, and spectra wouldn't show it as it stands. Members can differ in their site and coverage, and their own records have the known errors."], "members": [{"member": "bare monoclinic HfO₂(001)", "note": "1s of C in Ru(EtCp)2, bonded to 2 H and 2 C; counted from free Ru(EtCp)2's C bonded to 2 H and 2 C; its own record has a doubt; its sort is unchecked against measurements", "r²SCAN": -0.06, "HSE06": -0.05, "PBEsol": -0.1}, {"member": "fluorinated monoclinic HfO₂(001), with 7.6 bridging F per nm²", "note": "1s of C in Ru(EtCp)2, bonded to 2 H and 2 C; counted from free Ru(EtCp)2's C bonded to 2 H and 2 C; its sort is unchecked against measurements", "r²SCAN": -0.12, "HSE06": -0.11, "PBEsol": -0.18}], "agreement": {"margin": 0.1, "all methods": {"on_each_member's_sign": {"agree": 1, "disagree": 0, "too_close_to_tell": 1}, "on_each_pair's_order": {"agree": 0, "disagree": 0, "too_close_to_tell": 1}}, "HSE06 against r²SCAN": {"on_each_member's_sign": {"agree": 1, "disagree": 0, "too_close_to_tell": 1}, "on_each_pair's_order": {"agree": 0, "disagree": 0, "too_close_to_tell": 1}, "mean_absolute_difference_as_percent_of_the_mean_size": null, "mean_absolute_difference_in_changes_between_members_as_percent_of_their_mean_size": null}, "PBEsol against r²SCAN": {"on_each_member's_sign": {"agree": 1, "disagree": 0, "too_close_to_tell": 1}, "on_each_pair's_order": {"agree": 0, "disagree": 0, "too_close_to_tell": 1}, "mean_difference": -0.05, "mean_absolute_difference_as_percent_of_the_mean_size": null, "mean_absolute_difference_in_changes_between_members_as_percent_of_their_mean_size": null}}}, {"quantity": "shift from free Ru(EtCp)2's C bonded to 3 H and C, in eV", "methods_and_checks": ["Plane-wave PAW DFT in VASP 6.6.1, as the difference of total energies with and without a core hole, corrected on a surface for the hole's periodic images. Each functional takes the same structure, which r²SCAN+rVV10 in our DFT code relaxed, mostly from a learned potential's proposal. Each element's binding energies are tied to one measured line, so the functionals' agreement on their size shows little, and it's their changes between members that test them. The runs have a frozen core, and on our test molecules r²SCAN's 2p shifts of Al, Si, P and S were on average 6 to 7% larger than all-electron PySCF's, by up to 0.6 eV, and some metals' were off by as large a share or more. A small shift whose initial- and final-state parts nearly cancel can be off by a larger one. A member with unlike atoms of an element gives the sort that its note names. Unless the quantity names an element, that atom can be of another element from one member to the next, as the one that binds comes first. Outside metals each face has its own zero, its vacuum level, so a change of binding energy between faces includes that of their potentials, and spectra wouldn't show it as it stands. Members can differ in their site and coverage, and their own records have the known errors."], "members": [{"member": "bare monoclinic HfO₂(001)", "note": "1s of C in Ru(EtCp)2, bonded to 3 H and C; counted from free Ru(EtCp)2's C bonded to 3 H and C; its own record has a doubt; its sort is unchecked against measurements", "r²SCAN": -0.04, "HSE06": -0.03, "PBEsol": -0.08}, {"member": "fluorinated monoclinic HfO₂(001), with 7.6 bridging F per nm²", "note": "1s of C in Ru(EtCp)2, bonded to 3 H and C; counted from free Ru(EtCp)2's C bonded to 3 H and C; its sort is unchecked against measurements", "r²SCAN": -0.37, "HSE06": -0.36, "PBEsol": -0.42}], "agreement": {"margin": 0.1, "all methods": {"on_each_member's_sign": {"agree": 1, "disagree": 0, "too_close_to_tell": 1}, "on_each_pair's_order": {"agree": 1, "disagree": 0}}, "HSE06 against r²SCAN": {"on_each_member's_sign": {"agree": 1, "disagree": 0, "too_close_to_tell": 1}, "on_each_pair's_order": {"agree": 1, "disagree": 0}, "mean_absolute_difference_as_percent_of_the_mean_size": 4.9, "mean_absolute_difference_in_changes_between_members_as_percent_of_their_mean_size": 0.0}, "PBEsol against r²SCAN": {"on_each_member's_sign": {"agree": 1, "disagree": 0, "too_close_to_tell": 1}, "on_each_pair's_order": {"agree": 1, "disagree": 0}, "mean_difference": -0.045, "mean_absolute_difference_as_percent_of_the_mean_size": 22.0, "mean_absolute_difference_in_changes_between_members_as_percent_of_their_mean_size": 3.0}}}, {"quantity": "shift from the substrate's own line, of a surface atom that the species has changed, in eV", "methods_and_checks": ["Plane-wave PAW DFT in VASP 6.6.1, as the difference of total energies with and without a core hole, corrected on a surface for the hole's periodic images. Each functional takes the same structure, which r²SCAN+rVV10 in our DFT code relaxed, mostly from a learned potential's proposal. Each element's binding energies are tied to one measured line, so the functionals' agreement on their size shows little, and it's their changes between members that test them. The runs have a frozen core, and on our test molecules r²SCAN's 2p shifts of Al, Si, P and S were on average 6 to 7% larger than all-electron PySCF's, by up to 0.6 eV, and some metals' were off by as large a share or more. A small shift whose initial- and final-state parts nearly cancel can be off by a larger one. A member with unlike atoms of an element gives the sort that its note names. Unless the quantity names an element, that atom can be of another element from one member to the next, as the one that binds comes first. Outside metals each face has its own zero, its vacuum level, so a change of binding energy between faces includes that of their potentials, and spectra wouldn't show it as it stands. Members can differ in their site and coverage, and their own records have the known errors."], "members": [{"member": "bare monoclinic HfO₂(001)", "note": "4f7/2 of surface Hf bonded to 4 O, and to 5 C of the species; its own record has a doubt; its sort is unchecked against measurements", "r²SCAN": -0.26, "HSE06": -0.28, "PBEsol": -0.21}, {"member": "fluorinated monoclinic HfO₂(001), with 7.6 bridging F per nm²", "note": "4f7/2 of surface Hf bonded to 4 O and 2 F, and to C of the species; its own record has a doubt; its sort is unchecked against measurements. Its energy was slow to settle, probably as electrons drifted into a level that the hole pulls down, so every functional's value may include some or all of that transfer.", "HSE06": 0.07, "PBEsol": 0.02}]}]}